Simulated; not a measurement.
{"formula": "Be2SnSiP4", "space_group": "I-4", "property": "Seebeck coefficient against doping and temperature", "of": {"carriers": "electrons"}, "method": {"name": "Boltzmann equation at a constant relaxation time, on HSE06's bands with spin–orbit coupling, as our own script fitted them to its levels and r²SCAN's", "program": "The DFT code and BoltzTraP2 26.3.1"}, "notes": ["BoltzTraP2 interpolated the bands from 379 k-points that symmetry leaves distinct, and misses further points near the edges by about 2 meV.", "Each mass is that of one parabolic band with as many electrons and the same conductivity or Seebeck coefficient.", "The values without an axis are for grains of all orientations side by side.", "While one sign of carrier conducts, the coefficient depends on how the relaxation time changes with energy, and not on its length. The second set of values has scattering in proportion to the density of states, which in doped crystals missed measurements by more, nearly always falling short, and sometimes had the wrong sign.", "Doping only moves the Fermi level in the static crystal's bands, which is crude at 10²¹ per cm³. Phonon drag and polarons are left out, and whether the crystal can be so doped or so heated isn't calculated.", "The remaining notes are on the crystal's structure and ground state.", "The gap in r²SCAN is typically 20 to 30% too narrow, by our tests."], "caution": "Some of these results are doubtful; see the notes after them.", "values": {"net_doping_per_cm3": [1e+18, 1e+19, 1e+20, 1e+21], "seebeck_coefficient_microvolt_per_K": {"300 K": [-377, -193, -85, -40], "600 K": [-513, -322, -178, -79], "900 K": [-614, -420, -247, -112]}, "seebeck_coefficient_with_scattering_by_density_of_states_microvolt_per_K": {"300 K": [-309, -131, -10, -23], "600 K": [-409, -217, -63, -44], "900 K": [-483, -288, -120, -61]}, "seebeck_coefficient_by_axis_microvolt_per_K": {"a": {"300 K": [-379, -195, -84, -39], "600 K": [-512, -320, -173, -77], "900 K": [-609, -414, -241, -111]}, "c": {"300 K": [-365, -182, -92, -45], "600 K": [-520, -332, -204, -86], "900 K": [-639, -445, -274, -118]}}, "conductivity_over_relaxation_time_1e18_per_ohm_m_s": {"300 K": [0.071, 0.68, 5.5, 49], "600 K": [0.06, 0.59, 5.3, 48], "900 K": [0.054, 0.54, 5.2, 47]}, "conductivity_over_relaxation_time_by_axis_1e18_per_ohm_m_s": {"a": {"300 K": [0.089, 0.86, 7.0, 57], "600 K": [0.076, 0.75, 6.7, 56], "900 K": [0.068, 0.67, 6.4, 56]}, "c": {"300 K": [0.035, 0.32, 2.3, 32], "600 K": [0.028, 0.28, 2.5, 31], "900 K": [0.028, 0.28, 2.7, 31]}}, "undoped_seebeck_coefficient_microvolt_per_K": {"900 K": 82}, "undoped_seebeck_coefficient_with_scattering_by_density_of_states_microvolt_per_K": {"900 K": -236}, "undoped_seebeck_coefficient_by_axis_microvolt_per_K": {"a": {"900 K": -18}, "c": {"900 K": 397}}, "undoped_conductivity_over_relaxation_time_1e18_per_ohm_m_s": {"900 K": 0.00027}, "undoped_conductivity_over_relaxation_time_by_axis_1e18_per_ohm_m_s": {"a": {"900 K": 0.0003}, "c": {"900 K": 0.00019}}, "undoped_carriers_of_each_sign_per_cm3": {"900 K": 2300000000000000.0}, "fermi_level_above_the_conduction_band_bottom_eV": {"300 K": [-0.05, 0.03, 0.16, 0.4], "600 K": [-0.16, -0.04, 0.12, 0.39], "900 K": [-0.31, -0.13, 0.07, 0.37]}, "conductivity_mass_in_electron_masses": {"300 K": [0.4, 0.41, 0.52, 0.58], "600 K": [0.47, 0.48, 0.53, 0.59], "900 K": [0.52, 0.52, 0.55, 0.59]}, "seebeck_mass_in_electron_masses": {"300 K": [0.4, 0.42, 0.65, 1.4], "600 K": [0.58, 0.61, 0.85, 1.4], "900 K": [0.85, 0.87, 1.0, 1.4]}, "highest_power_factor_over_relaxation_time_1e10_W_per_m_K2_s": {"300 K": 10, "600 K": 31, "900 K": 60}, "doping_at_that_power_factor_per_cm3": {"300 K": 4e+20, "600 K": 6e+20, "900 K": 1e+21}, "seebeck_coefficient_at_that_power_factor_microvolt_per_K": {"300 K": -67, "600 K": -101, "900 K": -112}, "with_a_coefficient_of_at_least_100_microvolt_per_K": {"highest_power_factor_over_relaxation_time_1e10_W_per_m_K2_s": {"300 K": 3.1}, "doping_at_that_power_factor_per_cm3": {"300 K": 5e+19}, "seebeck_coefficient_at_that_power_factor_microvolt_per_K": {"300 K": -101}}, "gap_of_these_bands_eV": 1.6}, "structure": {"cell": {"a": 5.262, "c": 10.539}, "sites": [["Be", "2a", 0, 0, 0], ["Be", "2c", 0, 0.5, 0.25], ["Sn", "2b", 0, 0, 0.5], ["Si", "2d", 0, 0.5, 0.75], ["P", "8g", 0.2187, 0.2283, 0.1327]], "relaxed_in": "r²SCAN", "starting_structure": "a calculated one from the Open Quantum Materials Database"}, "ground_state": {"method": "r²SCAN", "program": "dft", "energy_above_hull_meV_per_atom": 18, "magnetic_order": "none"}, "notes_on_the_results": {"notes": ["The bands are r²SCAN's, corrected by a fit to HSE06's own levels at 61 k-points. Near the edges the fit misses a point that is left out of it by about 2 meV, on average.", "The bands have a gap of 1.60 eV, against a gap of 1.15 eV in r²SCAN with spin–orbit coupling.", "Within 0.3 eV of their bottom, the conduction bands have minima at the zone-boundary point k = (0, 0, 1) (one valley), at the zone-boundary point k = (0, 0, 1) (one valley, 0.21 eV higher) and at the zone-boundary point k = (0, 0, 1) (one valley, 0.26 eV higher). Here k is in the reciprocal axes of the conventional cell. Valleys with a barrier of under 15 meV between them count as one.", "The undoped values hang on the gap, and the coefficient above all on the assumption that electrons and holes have the same relaxation time. At 900 K the two sets disagree even in its sign, so the bands alone don't settle it. At 900 K they hold only for a perfect crystal, since a real one's defects can outnumber so few carriers. At 900 K the coefficient can be tens of μV/K off, since the sums count no state over 18 kT from the Fermi level. At 300 and 600 K the gap is too wide for the sums to give them.", "The highest power factor is sought among the dopings of 10¹⁷ to 10²¹ per cm³ that give the coefficient the carriers' own sign, and leave the Fermi level within 0.5 eV of the gap. At 900 K it is still rising at one of those limits. At 300 K its coefficient is under 100 μV/K in size, so the carriers' own conduction of heat would leave a poor thermoelectric."], "on_the_method": {"known_error": "In our only tests with gaps over 1 eV in r²SCAN, on three oxides and TiCoSb, whose gaps reach 2.2 eV, it fell short of all 14 measured coefficients, typically by a third."}}, "run_times": {"this_property": ["r²SCAN+SOC single point with band energies, 4 runs (8 atoms, 75 k-points): from 9 s (bands at 27 k-points) to 33 s (bands at 204 k-points) on 16 vCPUs (AMD EPYC), summing to 79 s.", "r²SCAN+SOC single point with band energies, 3 runs (8 atoms, 75 k-points): from 12 s (bands at 5 k-points) to 14 s (bands at 14 k-points) on 4 vCPUs (AMD EPYC), summing to 39 s.", "Gaussian-process model of a hybrid's correction to the bands, 3 runs: 1 to 4 s each on 4 vCPUs (Intel Xeon), summing to 7 s.", "HSE06+SOC single point with band energies, 2 runs (8 atoms, 4×4×4 k-mesh, light settings): 1.7 min (bands at 27 k-points) and 2.1 min (bands at 20 k-points) on 16 vCPUs (AMD EPYC).", "BoltzTraP2, band interpolation and Boltzmann transport (8 atoms, 16 bands, 379 irreducible k-points): 19 s on 4 vCPUs (Intel Xeon).", "BoltzTraP2, band interpolation and search for valleys (8 atoms, 16 bands, 379 irreducible k-points): 27 s on 4 vCPUs (Intel Xeon).", "Together these used 89 vCPU-minutes."]}}